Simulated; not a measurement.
{"formula": "Pd3RhTe2", "space_group": "Ibam", "property": "relaxed structure and formation energy", "method": {"name": "r²SCAN", "program": "our DFT code", "known_error": "On compounds other than oxides and halides in our tests, it missed measured formation enthalpies by 0.06 eV per atom and volumes by 1.6% on average. Its competing phases and elements may have used any of our builds. Put on one zero, their energies agreed within 0.13 meV per atom in nine of ten, but about one magnetic run in fifty ended in another state."}, "notes": ["A learned potential took the relaxation's first steps, and DFT finished it. No distortion of lower symmetry was looked for, except any that an order of spins or orbitals brings, so the crystal may be unstable against one.", "The values with spin–orbit coupling rest on a further run, with no atom moved. All the others leave it out. In our tests on six compounds, our DFT code and VASP differed by 0.01 eV per atom on average in the coupling's effect on the formation energy.", "The hull is built from a list of measured and predicted phases of these elements, in the same method. Most of those were relaxed by a learned potential and then loosely by DFT, which in a few left the potential's cell as it was.", "In our tests the cohesive energies of 22 transition metals missed by 0.4 eV per atom on average, and a compound carries its elements' errors in proportion.", "The states at the Fermi level are averaged over about 0.1 eV.", "A label such as Pd1 counts that element's sites, in the structure's order.", "The formation energy is relative to fcc Pd (ferromagnetic in r²SCAN, unlike the real metal; the moments lower that metal by about 10 meV per Pd atom), fcc Rh and trigonal Te.", "Our list of phases has no other structure of this formula, so none was compared."], "values": {"formation_energy_eV_per_atom": -0.245, "energy_above_hull_meV_per_atom": 87, "cohesive_energy_eV_per_atom": 3.96, "band_gap_eV": 0.0, "states_at_fermi_level_per_eV_per_atom": 0.71, "unenhanced_sommerfeld_coefficient_mJ_per_K2_per_mol_of_atoms": 1.67, "density_g_per_cm3": 10.21, "volume_Å3_per_atom": 18.35, "magnetic_order": "none", "formation_energy_with_spin_orbit_eV_per_atom": -0.232, "band_gap_with_spin_orbit_eV": 0.0, "states_at_fermi_level_with_spin_orbit_per_eV_per_atom": 0.74, "dimensions_of_bonding": 3, "is_polar": false, "nearest_neighbours_Å": {"Rh–Te": 2.67, "Pd–Te": 2.7}, "neighbours": {"Pd1": "4 Te at 2.77 Å, 6 Pd (4 at 2.88 and 2 at 2.89 Å) and 2 Rh at 2.94 Å [PdTe₄ tetrahedron, angles 100 to 117°]", "Pd2": "5 Te at 2.70 to 3.04 Å, 2 Pd at 2.88 Å and 2 Rh at 2.88 Å", "Rh": "4 Te at 2.67 Å, 6 Pd (4 at 2.88 and 2 at 2.94 Å) and 2 Rh at 2.89 Å [RhTe₄ tetrahedron, angles 97 to 118°]", "Te": "2 Rh at 2.67 Å and 7 Pd at 2.70 to 3.04 Å"}, "lowest_mixture_of_other_formulas": [{"formula": "Pd3Te2", "space_group": "R32", "share_of_atoms": 0.833, "formation_energy_eV_per_atom": -0.398, "structure_is_from": "OQMD"}, {"formula": "Rh", "share_of_atoms": 0.167}], "energy_above_that_mixture_meV_per_atom": 87}, "structure": {"cell": {"a": 5.89, "b": 12.96, "c": 5.77}, "sites": [["Pd", "4a", 0, 0, 0.25], ["Pd", "8j", 0.2495, 0.1551, 0], ["Rh", "4b", 0.5, 0, 0.25], ["Te", "8j", 0.2351, 0.3634, 0]], "relaxed_in": "r²SCAN", "before_relaxation": {"source": "a calculated one from the Alexandria database", "space_group": "Ibam", "cell": {"a": 5.877, "b": 13.089, "c": 5.827}, "sites": [["Pd", "4a", 0, 0, 0.25], ["Pd", "8j", 0.2475, 0.1553, 0], ["Rh", "4b", 0.5, 0, 0.25], ["Te", "8j", 0.2362, 0.3619, 0]]}}, "notes_on_the_results": {"notes": ["Through its 4 Te, Pd1 shares edges with 6 Pd and 2 Rh, and corners with 12 Pd (Pd–Te–Pd 124 to 128°) and 4 Rh. Through its 5 Te, Pd2 shares edges with 10 Pd and 2 Rh, and corners with 10 Pd (Pd–Te–Pd 124 to 171°) and 6 Rh. Through its 4 Te, Rh shares edges with 6 Pd and 2 Rh, and corners with 16 Pd.", "No lower state came from starting with parallel or opposed spins."]}, "run_times": {"relaxation_and_ground_state": ["The learned potential PET-MAD, first guess at the structure, which DFT may not use (12 atoms): 11 s on 4 vCPUs (AMD EPYC).", "Our DFT code, r²SCAN single point, 7 runs (12 atoms): from 9 s (144 k-points, light settings) to 45 s (144 k-points, spin-polarised, light settings) on 4 vCPUs, summing to 3.0 min.", "Our DFT code, r²SCAN single point, 5 runs: from 17 s (12 atoms, 432 k-points) to 61 s (24 atoms, 108 k-points, spin-polarised, light settings) on 16 vCPUs, summing to 2.4 min.", "Our DFT code, r²SCAN relaxation (12 atoms, 200 k-points, 5 steps): 8 s on 16 vCPUs (AMD EPYC).", "Our DFT code, r²SCAN single point with band energies (12 atoms, 200 k-points, bands at 184 k-points): 14 s on 16 vCPUs (Intel Xeon).", "Our DFT code, r²SCAN single point with density of states (12 atoms, 75 k-points, 600-point k-mesh for the density of states): 12 s on 16 vCPUs (Intel Xeon).", "Our DFT code, r²SCAN+SOC single point with density of states (12 atoms, 75 k-points, 600-point k-mesh for the density of states): 47 s on 16 vCPUs (Intel Xeon).", "Together these used 73 vCPU-minutes."]}}